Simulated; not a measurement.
{"material": "amorphous Hf₆₄Zr₂₇Si₉ oxide", "family": "optical oxide films and glasses", "design": {"base": "Hf", "second": "Zr", "second_percent": 27, "third": "Si", "third_percent": 9, "fourth": null, "fourth_percent": 0}, "nominal_atomic_percent": {"Hf": 21.33, "O": 66.67, "Si": 3.0, "Zr": 9.0}, "method": "The learned potential PET-MAD-S 1.6 cooled 6 melts of about 100 atoms (starting temperature 4300 to 4500 K) at 94 to 98 K/ps, with its pressure corrected to DFT's, to 45% of their starting temperature, and then to 300 K in a few ps. r²SCAN+rVV10 then relaxed each glass's atoms and volume at 0 K. Springs kept the hot anions from pairing. So fast a quench leaves more disorder than a real glass has, and the composition may really crystallise or unmix. VASP then calculated the cells in r²SCAN+rVV10 at one k-point, without spin. A cell counts as relaxed if no force is over 0.15 eV/Å. A learned potential proposes how the ions follow a strain or a field, and directions in which it slides are pinned. That can leave one cell's modulus a fifth too high. The moduli are Voigt's averages, an upper bound. Neighbours are counted within 1.32 times the cation's usual distance to its three nearest anions, and their means are over the cations. The mean bond length averages each kind of bond's median. The formation energy is from the elements' crystals and molecules, whose runs had their own cutoff and k-meshes, with no correction. The electrons' responses are plain r²SCAN's. The spectrum is of independent electrons on a finer mesh, with the empty bands raised by HSE06's shift. Tauc's line is fitted where α is 30,000 to 200,000 per cm, and no gap is given where it ends well below the cells' lowest transitions. The index is at 633 nm, from ε∞ in a finite field, with that spectrum's dispersion.", "check_against_measurements": {"summary": "Against measurements on dense films and bulk glasses of oxides and oxynitrides, this method's mean error, and its root-mean-square error in a change, were: density 1% low and 5% (45 cases); Young's modulus 18% low and 21% (29 cases); index 1% high and 3% (34 cases); dielectric constant κ 3% low and 37% (76 cases); Tauc gap 13% low and 23% (31 cases, and 1 with no value). Over amorphous materials of all sorts, they were 1% high and 2% for 50 bond lengths, and 1% high and 13% for 53 coordination numbers. No formation energy or thermal conductivity was compared.", "properties": {"density": {"bar": "met", "least_change_taken_as_resolved": "12%"}, "Young's modulus": {"bar": "missed, with an error in a change of 21% (23% among films), against a bar of 11% and 64% for predicting no change", "least_change_taken_as_resolved": "26%"}, "refractive index": {"bar": "missed, with an error in a change of 4.1% among films, against a bar of 3.5% and 19% for predicting no change", "least_change_taken_as_resolved": "7%"}, "dielectric constant κ": {"bar": "missed, with an error in a change of 37% (45% among films), against a bar of 15% and 90% for predicting no change", "least_change_taken_as_resolved": "57%"}, "Tauc gap": {"bar": "missed, with an error in a change of 23%, against a bar of 9% and 39% for predicting no change", "least_change_taken_as_resolved": "26%"}, "mean bond length": {"bar": "missed, with an error in a change of 2.7% among films, against a bar of 2% and 22% for predicting no change", "least_change_taken_as_resolved": "4%"}, "mean coordination number": {"bar": "missed, with an error in a change of 13% (15% among films), against a bar of 10% and 69% for predicting no change", "least_change_taken_as_resolved": "17%"}}}, "density_g_per_cm3": {"mean": 7.9, "standard_error": 0.08, "cells": 6}, "youngs_modulus_gpa": {"mean": 135.108, "standard_error": 2.629, "cells": 6}, "refractive_index": {"mean": 2.086, "standard_error": 0.014, "cells": 4}, "static_dielectric_constant": {"mean": 18.945, "standard_error": 0.774, "cells": 4}, "tauc_gap_ev": {"mean": 5.274, "standard_error": 0.044, "cells": 4}, "mean_coordination": {"mean": 6.305, "standard_error": 0.038, "cells": 6}, "mean_bond_length_angstrom": {"mean": 2.086, "standard_error": 0.003, "cells": 6}, "formation_energy_ev_per_atom": {"mean": -3.637, "standard_error": 0.005, "cells": 6}, "reuss_lower_bound_on_youngs_modulus_gpa": 104.491, "neighbours": {"Hf": {"O": {"number": 6.547, "median_distance_angstrom": 2.111}}, "O": {"Hf": {"number": 2.095, "median_distance_angstrom": 2.111}, "Si": {"number": 0.182, "median_distance_angstrom": 1.633}, "Zr": {"number": 0.875, "median_distance_angstrom": 2.122}}, "Si": {"O": {"number": 4.056, "median_distance_angstrom": 1.633}}, "Zr": {"O": {"number": 6.481, "median_distance_angstrom": 2.122}}}, "spectrum": {"note": "Near and below the gap it includes the defect states that so fast a quench leaves.", "photon_energy_ev": [4.3, 4.8, 5.3, 5.8, 6.3, 6.8, 7.3, 7.8, 8.3], "epsilon_2": [0.0, 0.0, 0.045, 0.361, 1.197, 2.444, 3.899, 4.851, 5.367]}, "notes_on_the_results": {"remarks": ["HSE06's highest filled and lowest empty levels at Γ, which may be a defect's, lie 4.95, 5.12, 5.34, 5.10 eV apart in the cells. It puts the six levels on each side of the gap 1.13 eV further apart, on average, than r²SCAN does.", "Tauc's line is fitted to the cells' mean r²SCAN spectrum of independent electrons, raised by that much, where α is 30,000 to 200,000 cm⁻¹. α first reaches 10,000 cm⁻¹ at 5.50 eV and 100,000 cm⁻¹ at 6.15 eV.", "The cells' own indices are 2.109, 2.077, 2.107, 2.050, and those cells' mean density is 7.858 g/cm³."]}, "run_times": ["melt and quench on the learned potential PET-MAD-S 1.6 (with VASP's single points, to correct its pressure), 6 runs (99 to 102 atoms): 3,005 to 9,600 s each on 4 vCPUs (AMD EPYC, Intel Xeon).", "r²SCAN+rVV10 relaxation in VASP, 6 runs (99 to 102 atoms): 366 to 2,588 s each on 16 vCPUs (AMD EPYC, Intel Xeon).", "r²SCAN response to a field in VASP, 4 runs (99 to 102 atoms): 2,023 to 4,869 s each on 16 vCPUs (AMD EPYC).", "r²SCAN+rVV10 force constants in VASP, 4 runs (99 to 102 atoms): 608 to 1,123 s each on 16 vCPUs (AMD EPYC).", "r²SCAN+rVV10 elastic constants in VASP, 6 runs (99 to 102 atoms): 1,065 to 5,858 s each on 16 vCPUs (AMD EPYC).", "HSE06 levels in VASP, 4 runs (99 to 102 atoms): 205 to 376 s each on 16 vCPUs (AMD EPYC).", "r²SCAN optical spectrum in VASP, 4 runs (99 to 102 atoms): 604 to 1,173 s each on 16 vCPUs (AMD EPYC)."]}